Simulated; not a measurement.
{"formula": "C14H11NO", "space_group": "P-1", "property": "refractive index and optical absorption", "method": {"name": "r²SCAN+rVV10 by independent particles, moved to HSE06's gap, without excitons, local fields, phonons or spin–orbit coupling", "program": "dft", "known_error": "In our tests on three crystals of molecules or rare-gas atoms the refractive index was 6 to 9% too high, partly because their relaxed cells are denser than the measured ones."}, "notes": ["Local fields, which are strong in a molecule or a molecular ion, would lower the index most along its bonds, and can halve the birefringence, though they hardly changed a carbonate's.", "The onsets rest on HSE06's gap, which is too narrow in such crystals, and leave out excitons, which lower a real edge and so take back much of that error, or reverse it. In our two tests, that gap lay 0.3 and 0.4 eV above the measured edge of absorption.", "Coordinates of k are in the reciprocal axes of the conventional cell.", "The remaining notes are on the crystal's structure and ground state.", "In a crystal of molecules, the gap in r²SCAN+rVV10 was typically 35 to 45% narrower than by G₀W₀ in our tests."], "structure": {"cell": {"a": 5.619, "b": 8.442, "c": 10.959, "alpha": 77.21, "beta": 86.46, "gamma": 79.03}, "sites": [["C", "2i", 0.0863, 0.2424, 0.0075], ["C", "2i", 0.1, 0.0386, 0.203], ["C", "2i", 0.0968, 0.4664, 0.2966], ["C", "2i", 0.1126, 0.7462, 0.3118], ["C", "2i", 0.115, 0.2441, 0.6286], ["C", "2i", 0.1289, 0.523, 0.6427], ["C", "2i", 0.1358, 0.8877, 0.7674], ["C", "2i", 0.147, 0.6844, 0.9623], ["C", "2i", 0.2077, 0.1061, 0.0902], ["C", "2i", 0.2162, 0.6001, 0.2752], ["C", "2i", 0.2375, 0.8925, 0.2913], ["C", "2i", 0.2335, 0.3791, 0.6045], ["C", "2i", 0.2557, 0.7485, 0.8502], ["C", "2i", 0.2665, 0.9419, 0.6482], ["H", "2i", 0.1726, 0.2929, 0.9199], ["H", "2i", 0.1808, 0.3529, 0.2685], ["H", "2i", 0.2239, 0.6265, 0.6246], ["H", "2i", 0.2412, 0.5767, 0.0257], ["H", "2i", 0.2535, 0.9246, 0.3818], ["H", "2i", 0.3507, 0.1229, 0.5126], ["H", "2i", 0.3919, 0.0514, 0.0689], ["H", "2i", 0.395, 0.5915, 0.2308], ["H", "2i", 0.4074, 0.3698, 0.5553], ["H", "2i", 0.4208, 0.8604, 0.2541], ["H", "2i", 0.4356, 0.6923, 0.8239], ["O", "2i", 0.4188, 0.8393, 0.6056], ["N", "2i", 0.2279, 0.1021, 0.5857]], "relaxed_in": "r²SCAN+rVV10", "starting_structure": "a measured one from the Crystallography Open Database"}, "values": {"refractive_index_at_long_wavelengths": 1.83, "electronic_permittivity": 3.35, "refractive_index_at_589_nm": 1.89, "refractive_index_at_589_nm_by_polarisation": {"at 38° from c": 1.64, "at 51° from b": 1.97, "at 48° from b": 2.03}, "birefringence_at_long_wavelengths": 0.341, "birefringence_at_589_nm": 0.388, "abbe_number": 19, "onset_of_direct_absorption_at_1_per_μm_eV": 4.01, "onset_above_band_gap_eV": 0.22, "onset_of_direct_absorption_at_10_per_μm_eV": 4.11, "direct_absorption_at_589_nm_per_μm": 0, "efficiency_of_an_ideal_solar_cell_0.5_μm_thick_by_direct_absorption_percent": 0.1}, "ground_state": {"method": "r²SCAN+rVV10", "program": "dft", "energy_above_hull_meV_per_atom": 157, "magnetic_order": "none"}, "notes_on_the_results": {"notes": ["Every transition is moved up by 0.76 eV, which makes the least direct gap 3.79 eV, as in HSE06. That is also its band gap.", "The transition across r²SCAN+rVV10's least direct gap, at the zone-boundary point k = (0, 0.5, 0.5), is forbidden or nearly so: its Kane energy 2|p|²/m is under 0.01 eV. The first transition at that point whose mean Kane energy is 1 eV or more lies 1.33 eV higher.", "Some polarisation reaches 1 per μm at 3.98 eV, and at 4.70 eV all of them do, a spread of 0.71 eV. The first polarisation lies nearly perpendicular to the ac plane and the last at 38° from c, 82° apart. In between, the strongest absorption falls back to 1.2 per μm, at 4.59 eV.", "Up to 11 eV, the mean ε₂, smoothed by 0.1 eV, has peaks of 1.4 at 4.3 eV, 4.6 at 5.2 eV, 5.8 at 5.6 eV and 1.1 at 7.5 eV.", "The remaining notes are on the crystal's structure and ground state.", "Its volume ends 7% smaller than in the measured structure from which it began. The calculation leaves out thermal and zero-point expansion."]}, "run_times": {"this_property": ["HSE06 single point with band energies (54 atoms, 12 k-points, bands at 4 k-points): 12 s on 16 vCPUs (AMD EPYC).", "r²SCAN+rVV10 single point with independent-particle optics (54 atoms, 40 k-points, 203 bands, k·p interpolation between the k-points): 49 s on 16 vCPUs (Intel Xeon).", "r²SCAN+rVV10 single point with independent-particle optics (54 atoms, 40 k-points, 1 k-point for the optics, 74 empty bands): 27 s on 16 vCPUs (Intel Xeon).", "Together these used 23 vCPU-minutes."]}}